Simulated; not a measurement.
{"material": "P6₃mc AlN(10-10) on Fm-3m TiC(100)", "what": "A dielectric film's permittivity, and the inverse capacitance of its ideal interface, calculated in r²SCAN+rVV10", "check_against_measurements": "The interface capacitance from this method failed its check against measurements, so it is only an ideal, abrupt interface's and shouldn't be taken for a real device's. On six measured capacitors it did worse than guessing, being about 60 m²/F too low for two of amorphous Al₂O₃, for which sapphire stood in, and from 7 too low to 9 too high for the others. The permittivities were far better than guessing, but also missed the bars that were set beforehand: the static one through a few crystals with soft modes, and the electronic one narrowly.", "cell": {"method": "Both lattices are from r²SCAN+rVV10 in VASP, and the electrode is strained to fit the film. This is the pair's smallest fit, whose faces needn't be those that would grow. The learned potential PET-MAD, with D3's dispersion, relaxed 32 placings and chose the endings and how the two lie. r²SCAN+rVV10 in our DFT code then relaxed the stack to 0.01 eV/Å, within any symmetry that it nearly had, and with the electrode's last 3 Å held where that potential left it. The DFT runs have no spin. It wasn't searched for unstable modes, and nothing tests whether the two would react.", "film": {"bulk_lattice_lengths_A": [3.102, 3.102, 4.972], "atoms": 96, "thickness_between_outer_atoms_A": 19.9, "plane_at_the_interface_before_relaxing": "3 Al and 3 N"}, "electrode": {"bulk_lattice_lengths_A": [4.326, 4.326, 4.326], "atoms": 50, "thickness_between_outer_atoms_A": 9.1, "plane_at_the_interface_before_relaxing": "5 Ti and 5 C", "strain_in_the_plane": "+1.4% and −2.5%"}, "shortest_distance_across": "1.55 Å, from the electrode's C to the film's N"}, "definitions": "The permittivity is along the film's normal. For a film of thickness t, 1/C per area is t/(ε ε₀) plus this one interface's inverse capacitance, and a capacitor's other interface adds its own. t counts from where the film would begin if all its atoms had the density of its middle, and each Å by which that plane is moved into the film adds 11.29/ε m²/F. A negative value only means that the film acts thinner than t. The added oxide thickness is the same quantity in Å of SiO₂. The electrode's imperfect screening is included. A small part of that, the Fermi level's rise within its bands, was worked out from its levels outside the program. Here t counts from 0.78 Å above the electrode's highest atom. Our DFT code's own output counts t from the input's dielectric_boundary, midway between the two sides, and lacks that small part, so it prints another value.", "with_relaxed_ions": {"method": "r²SCAN+rVV10, on 8×2 k-points with 0.15 eV of Gaussian smearing. A charged sheet over the film draws in 3×10¹² electrons per cm², and the values come from a straight line through the potential's change in the film. The ions relax in its field, at 0 K, with the film free along its normal and in shear but clamped in its plane. Constant forces cancel those that the first relaxation left.", "program": "Our DFT code (PAW, 500 eV)", "known_error": "The permittivity was a median of 4% from measurements at room temperature, on 39 crystals, but four of the five measured above 30 came out 18 to 110% too high. The inverse capacitance failed its check, and in trials on about 40 stacks a thicker film, a tighter relaxation or an electrode's finer k-mesh moved it by up to 0.8 m²/F, but for one that then fell into another structure.", "errors_from_the_lines_bend_and_any_leak_alone": {"permittivity": 0.08, "inverse_capacitance_m2_per_F": 0.1}, "static_permittivity": 7.9, "inverse_interface_capacitance_m2_per_F": -0.8, "added_oxide_thickness_A": -0.3}, "with_frozen_ions": {"method": "r²SCAN+rVV10, on 8×2 k-points with 0.15 eV of Gaussian smearing. A charged sheet over the film draws in 3×10¹² electrons per cm², and the values come from a straight line through the potential's change in the film. The ions are frozen.", "program": "Our DFT code (PAW, 500 eV)", "known_error": "The permittivity was 5% too high on average, against 36 measured crystals. This inverse capacitance wasn't compared with measurements. A k-mesh twice as fine moved it by up to 0.3 m²/F on ten electrodes. VASP repeated it within 0.5 on five of the six stacks that had a value in both codes.", "errors_from_the_lines_bend_and_any_leak_alone": {"permittivity": 0.02, "inverse_capacitance_m2_per_F": 0.1}, "electronic_permittivity": 4.2, "inverse_interface_capacitance_m2_per_F": -0.2, "added_oxide_thickness_A": -0.1}, "bulk_crystal": {"method": "The dielectric response of the film's bulk crystal in r²SCAN+rVV10, along the film's normal, at 0 K and in a fixed cell", "program": "our DFT code", "known_error": "Against measurements, the electronic value was 5% too high on average (41 crystals). The static one was a median of 5% off (43), but up to 60% too high where a mode is soft, and over three times too high in rutile.", "pressure_at_this_lattice_GPa": 0.3, "static_permittivity": 7.74, "electronic_permittivity": 4.19}, "structure": {"about": "As relaxed above. The first 96 atoms are the film's.", "cell_in_the_plane_A": [[3.102, 0.0], [0.0, 14.915]], "symbols": "Al N Al N Al N Al N Al N Al N Al N Al N Al N Al N Al N Al N Al N Al N Al N Al N Al N Al N Al N Al N Al N Al N Al N Al N Al N Al N Al N Al N Al N Al N Al N Al N Al N Al N Al N Al N Al N Al N Al N Al N Al N Al N Al N Al N Al N Al N Al N Al N Ti C Ti C Ti C Ti C Ti C Ti C Ti C Ti C Ti C Ti C Ti C Ti C Ti C Ti C Ti C Ti C Ti C Ti C Ti C Ti C Ti C Ti C Ti C Ti C Ti C", "positions_A": "1.52 4.81 36.23; 1.52 3.06 36.43; 3.07 2.48 35.67; 3.07 0.58 35.60; 3.07 4.92 33.75; 3.07 3.04 33.79; 1.52 2.46 32.91; 1.52 0.56 32.90; 1.52 4.93 31.09; 1.52 3.04 31.11; -0.03 2.45 30.21; -0.03 0.55 30.22; 3.07 4.94 28.41; 3.07 3.04 28.42; 1.52 2.45 27.52; 1.52 0.55 27.55; 1.52 4.94 25.71; 1.52 3.04 25.73; -0.03 2.45 24.84; -0.03 0.55 24.88; 3.06 4.94 23.01; 3.07 3.05 23.04; 1.52 2.46 22.14; 1.52 0.56 22.24; 1.49 4.95 20.31; 1.53 3.05 20.33; -0.01 2.45 19.45; 3.06 0.57 19.65; 2.96 4.85 17.60; 0.04 2.89 17.55; 1.63 2.08 16.76; 1.47 0.25 17.06; 1.52 9.78 36.23; 1.52 8.03 36.43; 3.07 7.45 35.66; 3.07 5.55 35.59; 3.07 9.89 33.75; 3.07 8.01 33.78; 1.52 7.43 32.90; 1.52 5.53 32.89; 1.52 9.90 31.09; 1.52 8.01 31.09; -0.03 7.42 30.20; -0.03 5.52 30.20; 3.07 9.90 28.41; 3.07 8.01 28.40; 1.52 7.42 27.50; 1.52 5.52 27.51; 1.52 9.90 25.71; 1.52 8.00 25.70; -0.03 7.42 24.79; -0.03 5.52 24.81; 3.08 9.89 23.00; 3.08 8.00 22.99; 1.53 7.41 22.08; 1.51 5.52 22.11; 1.53 9.89 20.28; 1.54 8.00 20.26; 0.00 7.42 19.33; 3.03 5.51 19.42; 3.07 10.11 17.50; 0.05 8.21 17.51; 1.62 7.39 16.75; 1.38 5.60 16.92; 1.52 14.75 36.24; 1.52 13.00 36.44; 3.07 12.42 35.67; 3.07 10.52 35.59; 3.07 14.87 33.76; 3.07 12.98 33.79; 1.52 12.40 32.91; 1.52 10.50 32.89; 1.52 14.88 31.11; 1.52 12.98 31.11; -0.03 12.39 30.22; -0.03 10.49 30.20; 3.07 14.88 28.43; 3.07 12.98 28.43; 1.52 12.39 27.53; 1.52 10.49 27.51; 1.52 14.88 25.76; 1.52 12.97 25.75; -0.03 12.38 24.86; -0.03 10.48 24.80; 3.07 14.88 23.11; 3.08 12.97 23.07; 1.53 12.37 22.19; 1.53 10.47 22.09; 1.51 14.87 20.49; 1.54 12.98 20.42; -0.01 12.37 19.54; -0.02 10.50 19.37; 3.04 14.82 17.94; 0.03 12.95 17.81; 1.60 12.89 16.80; 1.52 10.80 16.50; 0.38 5.87 6.10; 1.93 4.38 6.00; 1.93 4.38 8.20; 0.38 5.87 8.18; 0.38 5.88 10.33; 1.93 4.39 10.32; 1.94 4.40 12.43; 0.39 5.88 12.52; 0.45 5.79 14.65; 1.97 4.35 14.57; 0.38 2.89 6.10; 1.93 1.40 6.00; 1.93 1.40 8.20; 0.38 2.89 8.18; 0.38 2.89 10.32; 1.93 1.39 10.34; 1.93 1.40 12.47; 0.38 2.89 12.45; 0.36 2.94 14.45; 1.94 1.50 14.71; 0.38 14.82 6.10; 1.93 13.33 6.00; 1.93 13.33 8.20; 0.38 14.82 8.18; 0.38 14.82 10.35; 1.93 13.33 10.37; 1.93 13.35 12.54; 0.40 14.82 12.59; 0.46 14.88 14.70; 1.94 13.28 14.80; 0.38 11.84 6.10; 1.93 10.35 6.00; 1.93 10.35 8.20; 0.38 11.84 8.18; 0.38 11.85 10.34; 1.92 10.35 10.37; 1.91 10.35 12.44; 0.38 11.82 12.57; 0.39 11.82 14.60; 1.91 10.30 15.09; 0.38 8.86 6.10; 1.93 7.36 6.00; 1.93 7.37 8.20; 0.38 8.86 8.18; 0.37 8.85 10.34; 1.93 7.38 10.35; 1.91 7.35 12.50; 0.36 8.87 12.56; 0.32 8.79 14.58; 1.91 7.37 14.72"}, "run_times": ["structure search with the learned potential PET-MAD and D3 (146 atoms): 287 s on 16 vCPUs (AMD EPYC).", "r²SCAN+rVV10 relaxation of the stack in our DFT code (146 atoms): 276 s on 32 vCPUs (AMD EPYC).", "r²SCAN+rVV10 gating of the stack with frozen ions in our DFT code (146 atoms): 496 s on 16 vCPUs (AMD EPYC).", "r²SCAN+rVV10 gating of the stack with relaxed ions in our DFT code (146 atoms): 1,083 s on 32 vCPUs (AMD EPYC).", "r²SCAN+rVV10 dielectric response of the bulk crystal in our DFT code (4 atoms): 18 s on 16 vCPUs (AMD EPYC)."]}